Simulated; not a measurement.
{"film": "NiAl", "face": "NiAl(110)", "precursor": "Ni(Me-amd)2", "co_reactants": ["Al(CH3)2Cl", "H2"], "abbreviations": {"HMe-amd": "N,N'-dimethylacetamidine, C4H10N2", "Me-amd": "N,N'-dimethylacetamidinate, C4H9N2"}, "about": "A calculated cycle of thermal atomic layer deposition (ALD), in growth on one face of the film itself, so it says nothing of nucleation on another material. Its values are calculated, and use a measurement only where they say so. The precursor and the process may never have been tried, and volatility wasn't calculated. * marks an adsorbed species, (g) a gas and (s) a solid. Formulas show which atoms are joined, and no multiple bonds.", "caveat": "In rev-vdW-DF2's tests of this slab with Cl, CO and an adatom, a finer k-mesh than the energies' moved an energy of adsorption by up to 0.02 eV (1.2%), a wider cell (where the site was the same) by 0.01 eV (1.1%), and more held layers by 0.04 eV (2.9%), where the percentages are of those energies' mean size.", "series": ["Thermal ALD on NiAl(110) with Al(CH3)2Cl and then H2, in which the metal's precursor changes", "Thermal ALD on NiAl(110) from Ni(Me-amd)2, in which the co-reactant changes", "Thermal ALD from Ni(Me-amd)2 and Al(CH3)2Cl and then H2, in which the film or its face changes"], "conditions": "Ni(Me-amd)2 at 10 Pa for 2 s, then Al(CH3)2Cl at 100 Pa for 10 s, then H2 at 100 Pa for 10 s, each followed by 5 s in vacuum. Single Al(CH3)2Cl units are in equilibrium with larger molecules, which are taken to land as such units with no barrier.", "method": {"slab": "The slab was cut from the crystal at rev-vdW-DF2's lattice (a = 2.881 Å), and is 6.2 Å thick, with its lowest 50% of atoms held and Al and Ni outermost. In rev-vdW-DF2 it had the lowest surface energy of 8 endings of 5 low-index faces that aren't polar, each in its smallest cell, at chemical potentials midway between those of the film's equilibria with its two neighbouring solids.", "dft": "Plane-wave PAW DFT in our DFT code. Each adsorbed fragment and each step was calculated alone on a slab about 11 to 14 Å wide. Learned potentials proposed poses and paths, and rev-vdW-DF2 gave the structures and the adsorbates' harmonic vibrations. r²SCAN+rVV10, optB88-vdW and RPBE are single points on those. optB88-vdW is close kin to rev-vdW-DF2, so their agreement shows little. RPBE has no dispersion, and can leave a molecule unbound on those structures, which acts as a false barrier to its landing, so its kinetics means little for bulky precursors.", "network": "The steps were listed by rule: the loss of each ligand, the scissions of small fragments, chosen transfers of H and of ligands, and the ways to volatile products. A step outside that list may be faster. A metal complex or silane that any of our cycles doses is taken only in the pose in which it lands, even where a step makes it on the face. Some have a form that is lower by 0.2 to about 2 eV, so such a step can be far too slow. A larger ligand breaks down only by the one or two routes that a rough search with the learned potential PET-MAD found easiest, and takes H in one order. That choice matters: for one Ru precursor, adding other cycles' carbon fragments cut the growth 7 to 600 times, and the precursor's own deposition thousands of times. The co-reactant by itself runs on all this cycle's steps, which depend on the precursor's ligands, so its own deposit, and whether growth counts as self-limited, can differ greatly between cycles on one face.", "rates": "Harmonic transition-state theory, on the adsorbates' own modes less a saddle's lowest, with those under 50 cm⁻¹ raised to that, and ideal gases with their full entropy. There's no tunnelling, and equivalent paths count once. Diffusion and a molecule's landing in its adsorbed state are assumed to have no barrier. An atom joins or leaves a solid, with no barrier, as a bare adatom. On a flat face a lone one usually lies well above the solid, so the last ligand may leave more easily at a real step or island. A metal atom can also do so with one of the face's O, as at a kink, and in a further run with one halogen. Either can give etching, which may or may not be real. Where DFT's layers of a compound film's own elements, or of Al or Zn, gather into islands, atoms also pass straight between those and the solids, which can speed etching as well as growth, though a step's values are a lone adatom's. Other atoms first have to leave theirs.", "simulation": "Our own mean-field rate equations, with 15 sites a nm² and nothing fitted to measurements, ran from the clean face for up to 100 cycles. Residues can go on building up for thousands, so even a growth that isn't marked as still changing may later fall, or stop. By-products never return, one with a metal, Si or B but no C or H leaves no faster than its vapour pressure in that functional allows (where it isn't also a reactant, and the calculated solids and 100 Pa of O2 can make it up; RPBE's is often many powers of ten above the others', and can give false etching), and the face keeps its structure. In a cycle, residues stay on top and block the face, and a solid that their chemical potentials favour is only noted. The precursor was also run by itself, on the steps that all its cycles on this face share, and once more with its metal's carbides, nitrides, oxides and phosphides free to grow and one atomic layer of the film within reach. Any carbon of its own can also become graphite, with no barrier, in a third such run, and in no other. In those three its own O, and its N except on a nitride, are crowded as its other fragments are. No other solid has a surface of its own, so the model can miss the growth of an oxide that ends a real window. The cycles ended sooner only where they repeated exactly, or were very slow to integrate. Any others are marked as still changing if their deposit varied by over 5% plus 0.005 atoms a nm² in the last 30, unless they swing. A swing's mean can depend on the time steps. The metal and each calculated compound of the film's two elements can grow, with no barrier to nucleation or to mixing, though a bare metal atom reaches a compound only through its pure solid, and one atomic layer of the earlier film can react in each cycle, or in the whole of a reactant's run by itself. Many windows rest on that depth. Bare foreign adatoms that are under 1e-20 a site name no solid, unless the face also holds islands of them, or bare carbon chains.", "crowding": "A fragment's binding weakens as in DFT's layers of it, or of one with the same two or more atoms other than H, and steeply beyond the densest, which a small cell can make too sharp for a large ligand. Any other, and NH3, is raised by the layer's spreading pressure times its van der Waals footprint, and if it's volatile by at most its binding. Any attraction in DFT's layers is left out, unless single atoms gather into islands. A gas with a calculated vapour pressure counts as volatile above 1e-4 Pa, a sharp switch that can itself start or stop the growth. Only this cycle's own layers lend their curves, so another cycle on this face may crowd the same fragment differently. A molecule that may lie on top of the layer takes almost no room, so one that evaporates slowly can pile up past a layer. A metal complex's saddle is raised as its reactants are, and any other by the mean of its two sides. There are no hydrogen bonds between unlike species, so NH3 and H2O are hindered too much. In 5678 of our rev-vdW-DF2 calculations of a fragment or a saddle in a layer of another, made after this rule was chosen, the mean rise was 0.52 eV, and 0.80 eV by this rule, whose mean error was 0.50 eV (77% of the rises' mean size). 40% of those layers were of O, CO, Cl or F, and 75% on pure metals. A full layer can jam, since a step's products need their whole size in it, which can give a false lack of growth. Growth can be very sensitive to those sizes: making one residue 7% smaller cut one cycle's a hundredfold, and giving fragments that differ only in H their own sizes, in place of one, moved some onsets by over 200 K, in several functionals alike. The model also assumes that H crowds only H, that bare metal atoms crowd only each other, that a co-reactant's own O, N, halogen, Si, B, Al or Zn species crowd only each other (but for O beside a halide or oxide precursor), and that all the rest crowd each other. In DFT's layers those groups do crowd each other. The assumption stands in for a real layer's defects and for reactions on top of it, so the groups' amounts can add up to more than a real face holds. One further run has a single group. Where a layer was calculated in two cells, and its lone fragment binds more strongly in the wider one than in the narrower, that gain is left out, as is any smaller repulsion."}, "checks_against_measurements": ["This model missed our pass mark against published processes (70% of each outcome right, and temperatures within 50 K, better than guessing their median and 75% in order). So did an earlier version, whose cases guided its changes. It ran at its own doses, on flat faces, and is fitted to no case, but wasn't built blind to any. Growth counted, self-limited or not, at any temperature that the paper tried, unless one foreign solid stayed favoured. The figures are rev-vdW-DF2's. Its new cases are too few for a pass. Of 6 processes that grew the metal, it grew it in 3, but all of those are just old cases with one more dose. In 6 that grew an oxide or a nitride, it grew no metal, but nothing else either. For 7 precursors, its temperatures of decomposition were a mean 219 K from the published ones (42% of the absolute temperature; +162 K with its sign), or 120 K (23%; +40 K) if their carbon can become graphite, against 85 K for guessing their median. Many of the published ones are only upper bounds, and one is disputed. On the old cases, which are no test of the changes, it grew the metal in 19 of the 24 that did (RPBE in 4, and rev-vdW-DF2 in 2 if every adsorbate crowds every other), and wrongly in 3 of the 11 that didn't. It was off by 78 K (16%; +58 K) in 18 lowest reported temperatures of growth, against 47 K for guessing, and by 267 K (50%; +255 K) in 8 of decomposition, or 126 K (24%; +37 K) with graphite, against 86 K. Temperatures outside 50 to 650 °C count as those ends, and without graphite 9 of the 15 precursors didn't decompose below 650 °C. Most of the processes that grew the metal burn the ligands of Ru, Rh or Ir, and none confirms the model's growth from a chloride, or of a silicide or an aluminide.", "Against the tabulated enthalpies of 26 whole reactions of 12 precursors (halides, carbonyls and RuO₄), for each molecule of precursor, the mean absolute error was 1.57 eV (47% of the mean size) in rev-vdW-DF2, 1.59 (47%) in r²SCAN+rVV10, 1.94 (57%) in optB88-vdW and 1.76 (52%) in RPBE. Every one was too far uphill in every method, so the methods' spread doesn't show this error. VASP repeated three of them in all but RPBE, and was a further 0.05 to 0.36 eV uphill (2% to 13% of the error). In rev-vdW-DF2, 93 differences between them of over 0.3 eV (5.1 on average) were 15% off, and 95% had the right sign. So rev-vdW-DF2 missed our pass mark (0.5 eV and 15%). For 3 that burn two precursors' ligands, the mean absolute error was 5.53 eV (8.9% of the mean size) in rev-vdW-DF2, 4.46 (7.1%) in r²SCAN+rVV10, 5.67 (9.1%) in optB88-vdW and 4.88 (7.8%) in RPBE. So rev-vdW-DF2 missed our pass mark (the same).", "Against 15 barriers of small molecules on Ru, Rh, Ir and NiAl, derived from measurements (three are those of functionals that match molecular beams, one of them RPBE), the mean absolute error was 0.41 eV (46% of the mean size) in rev-vdW-DF2, 0.50 (55%) in r²SCAN+rVV10, 0.35 (39%) in optB88-vdW and 0.16 (18%) in RPBE. On average rev-vdW-DF2 put the 7 from the gas 0.56 eV (77%) too low, the 5 splittings on the surface 0.29 eV (31%) too low and the 3 recombinations 0.28 eV (22%) too high. In rev-vdW-DF2, 29 differences between them of over 0.2 eV (0.87 on average) were 58% off, and 86% had the right sign. So rev-vdW-DF2 missed our pass mark (0.2 eV and 25%, with differences under 50% off and 85% right in sign). RPBE met it. Trends between faces are barely tested. No measured case had a halogen, a precursor or a large ligand, or was on Mo or a silicide.", "Against 9 binding energies of H, O and small molecules on Ru, Rh and Ir, derived from measurements, the mean absolute error was 0.33 eV (29% of the mean size) in rev-vdW-DF2, 0.49 (43%) in r²SCAN+rVV10, 0.33 (29%) in optB88-vdW and 0.29 (25%) in RPBE. In rev-vdW-DF2, all of them were too strong. RPBE's error is mostly that of NH₃ and two alkanes, which it binds too weakly or not at all. In rev-vdW-DF2, 7 differences between them of over 0.2 eV (0.61 on average) were 25% off, and 100% had the right sign. So rev-vdW-DF2 missed our pass mark (0.2 eV and 25%, with differences under 50% off and 85% right in sign). Trends between faces are barely tested. No measured case had a halogen, a precursor or a large ligand, or was on Mo or a compound."], "this_network": {"fragments": 79, "steps": {"with a saddle": 119, "with no saddle on their lowest proposed path": 4, "dropped, since a fragment of theirs falls apart by itself": 1}, "layers": 17}, "how_steps_are_given": "Each functional's list is the reaction energy and the barrier (electronic, in eV), and log10 of the rate constant per second at 200, 300 and 400 °C. All are for the bare face, and count from reactants that lie apart, so crowding changes them. A rate is the constant times each reactant's coverage, and a landing's is for one site at its dose's pressure. The bonds and the prefactor are rev-vdW-DF2's, and the prefactor goes with the electronic barrier at 300 °C. The lists of fastest steps rank only scissions, chosen transfers and desorption, and not additions or most other reverse steps, which may be faster.", "cycle": {"simulation": "rev-vdW-DF2's at 75 °C", "outcome": "growth, off the film's composition, with solid C favoured; the deposit rises steeply with a longer dose of Ni(Me-amd)2, to several layers", "its last cycle's balance for each Ni atom, to two figures, without traces but with side reactions, which an endless supply of gas can make huge": "Ni(Me-amd)2(g) + 660 [Al(CH3)2Cl]2(g) + 230 Al(CH3)2Cl(g) → Ni(s) + 0.77 Al(Me-amd)(CH3)2(g) + 0.48 Al(Me-amd)Cl2(g) + 780 Al(CH3)3(g) + 780 Al(CH3)Cl2(g) + 0.35 HMe-amd(g) + 0.19 CH3NC(CH3)NCH2(g) + 0.21 CH3CHNCH3(g) + 0.14 CH2NH(g) + 0.59 C2H2(g) + 0.065 HCN(g) + H2(g)", "route": "One closed route along that cycle's net flows, for one unit of Ni. Others run beside it, so its net reaction needn't be the balance. On balance this route takes up no Al(CH3)2Cl.", "net": {"reaction": "Ni(Me-amd)2(g) + H2(g) → Ni(s) + 2 HMe-amd(g)", "electronic energy, and free energy at 200, 300 and 400 °C with each gas at 1 bar, in eV": {"rev-vdW-DF2": [-1.35, -1.27, -1.3, -1.32], "r²SCAN+rVV10": [-1.4, -1.32, -1.35, -1.37], "optB88-vdW": [-1.23, -1.15, -1.18, -1.2], "RPBE": [-1.45, -1.37, -1.4, -1.42]}, "agreement": "The functionals agree on the sign at 300 °C, where they differ by up to 0.22 eV, or 17% of its mean size.", "by_other_methods": {"about": "Enthalpy at 298 K, partly from measurement. The gases and the solid's free atoms are in each method, in Gaussians, with rev-vdW-DF2's vibrations. The atoms condense by their elements' measured enthalpies of sublimation (CRC Handbook, 2000), and a compound forms from its elements in rev-vdW-DF2. It has no spin–orbit coupling, whose lowering of a heavy atom would put deposition further downhill. No rate or simulation uses it. Against the tabulated enthalpies of 12 reductions of gaseous halides and oxides by H₂, the mean absolute error was 0.46 eV (20% of the mean size) in ωB97M-V, 0.55 (23%) in ωB97M(2) and 0.35 (15%) in CCSD(T). So ωB97M-V missed our pass mark (0.5 eV and 15%). On the 26 reactions by which the slabs' methods were checked, the mean absolute error was 0.72 eV (21% of the mean size) in ωB97M-V, 0.85 (25%) in ωB97M(2) and 0.32 (9.4%) in CCSD(T). On the 3 that burn ligands, the mean absolute error was 1.68 eV (2.7% of the mean size) in ωB97M-V, 1.68 (2.7%) in ωB97M(2) and 0.32 (2.1%) in CCSD(T) (on the 1 that gave a value). No scored case had Rh or Ir. The double hybrid ωB97M(2) can break down on Ni and Co complexes: it gives 4.0 eV for Ni(CO)4 → Ni + 4 CO, over twice CCSD(T)'s 1.9. No scored case had Co.", "enthalpy_at_25_°C_eV": {"CCSD(T)": -0.85, "ωB97M-V": -1.57, "ωB97M(2)": -0.57}}}, "doses": [{"dose": "Ni(Me-amd)2", "sum": "Ni(Me-amd)2(g) + 2 H* → Ni(s) + 2 HMe-amd(g)", "steps": [{"step": "Ni(Me-amd)2(g) → Ni(Me-amd)2*", "rev-vdW-DF2": [-3.33, 0.0, 3.7, 3.7, 3.7], "r²SCAN+rVV10": [-3.45, 0.0, 3.7, 3.7, 3.7], "optB88-vdW": [-3.51, 0.0, 3.7, 3.7, 3.7], "RPBE": [-0.98, 0.0, 3.7, 3.2, 2.1]}, {"step": "Ni(Me-amd)2* → Ni(Me-amd)* + Me-amd*", "rev-vdW-DF2": [-0.01, 0.42, 8.2, 9.0, 9.5], "r²SCAN+rVV10": [0.05, 0.49, 7.5, 8.4, 9.0], "optB88-vdW": [-0.05, 0.39, 8.6, 9.3, 9.8], "RPBE": [-0.51, 0.38, 8.7, 9.4, 9.9], "bonds_at_the_saddle": "Ni–N 3.11 Å", "log10_prefactor": 12.7}, {"step": "Ni(Me-amd)* → Ni* + Me-amd*", "rev-vdW-DF2": [0.23, 0.43, 7.6, 8.4, 9.0], "r²SCAN+rVV10": [0.32, 0.49, 7.1, 8.0, 8.6], "optB88-vdW": [0.21, 0.44, 7.5, 8.4, 8.9], "RPBE": [0.38, 0.78, 3.9, 5.4, 6.4], "bonds_at_the_saddle": "Ni–N 3.21 Å", "log10_prefactor": 12.2}, {"step": "Me-amd* + H* → HMe-amd*", "times": "2", "rev-vdW-DF2": [0.33, 0.86, 3.9, 5.4, 6.5], "r²SCAN+rVV10": [0.32, 0.95, 2.9, 4.6, 5.8], "optB88-vdW": [0.39, 0.91, 3.3, 5.0, 6.2], "RPBE": [0.73, 0.89, 2.0, 3.7, 4.9], "bonds_at_the_saddle": "N–H 1.37 Å", "log10_prefactor": 13.0}, {"step": "HMe-amd* → HMe-amd(g)", "times": "2", "rev-vdW-DF2": [1.34, 1.34, 6.4, 8.8, 10.4], "r²SCAN+rVV10": [1.57, 1.57, 3.9, 6.7, 8.7], "optB88-vdW": [1.37, 1.37, 6.1, 8.5, 10.2], "RPBE": [-0.29, 0.0, 13.0, 13.1, 13.1], "log10_prefactor": 20.6}, {"step": "Ni* → Ni(s)", "reaction_energy_eV": {"rev-vdW-DF2": -0.96, "r²SCAN+rVV10": -1.2, "optB88-vdW": -0.92, "RPBE": -0.87}}]}, {"dose": "H2", "sum": "H2(g) → 2 H*", "steps": [{"step": "H2(g) → H2*", "rev-vdW-DF2": [-0.04, 0.0, 5.8, 5.7, 5.7], "r²SCAN+rVV10": [-0.04, 0.0, 5.8, 5.7, 5.7], "optB88-vdW": [-0.05, 0.0, 5.8, 5.7, 5.7], "RPBE": [0.01, 0.01, 5.8, 5.7, 5.7]}, {"step": "H2* → 2 H*", "note": "Its top is the highest of several saddles.", "rev-vdW-DF2": [-0.57, 0.21, 8.8, 9.0, 9.2], "r²SCAN+rVV10": [-0.86, 0.01, 10.9, 10.8, 10.7], "optB88-vdW": [-0.44, 0.33, 7.5, 8.0, 8.3], "RPBE": [-0.36, 0.38, 6.9, 7.5, 7.9], "bonds_at_the_saddle": "H–H 1.26 Å", "log10_prefactor": 10.9}]}]}, "competing_reactions": {"fastest_steps_of_each_reactant_and_ligand": {"Ni(Me-amd)2*": [{"step": "Ni(Me-amd)2* → Ni(Me-amd)* + Me-amd*", "values": "as above"}, {"step": "Ni(Me-amd)2* → Ni(CH3NC(CH3)NCH2)(Me-amd)* + H*", "rev-vdW-DF2": [0.32, 1.11, 1.9, 3.7, 5.0], "r²SCAN+rVV10": [0.07, 0.97, 3.4, 4.9, 6.0], "optB88-vdW": [0.48, 1.26, 0.3, 2.3, 3.8], "RPBE": [0.88, 1.54, -2.7, -0.1, 1.7], "bonds_at_the_saddle": "C–H 1.58 Å", "log10_prefactor": 13.4}, {"step": "Ni(Me-amd)2* + H* → Ni(Me-amd)* + HMe-amd*", "note": "Its top is the highest of several saddles.", "rev-vdW-DF2": [0.32, 1.16, 0.4, 2.4, 3.9], "r²SCAN+rVV10": [0.37, 1.25, -0.6, 1.7, 3.3], "optB88-vdW": [0.34, 1.24, -0.5, 1.7, 3.3], "RPBE": [0.22, 1.4, -2.2, 0.3, 2.1], "bonds_at_the_saddle": "Ni–N 1.98 Å, N–H 1.42 Å", "log10_prefactor": 12.6}, {"step": "Ni(Me-amd)2* → Ni(Me-amd)2(g)", "rev-vdW-DF2": [3.33, 3.33, -13.2, -7.2, -3.0], "r²SCAN+rVV10": [3.45, 3.45, -14.4, -8.2, -3.8], "optB88-vdW": [3.51, 3.51, -15.0, -8.7, -4.3], "RPBE": [0.98, 0.98, 11.9, 13.1, 13.1], "log10_prefactor": 22.1}], "Al(CH3)2Cl*": [{"step": "Al(CH3)2Cl* → Al(CH3)2* + Cl*", "rev-vdW-DF2": [0.18, 0.21, 10.9, 11.3, 11.5], "r²SCAN+rVV10": [0.05, 0.13, 11.8, 12.0, 12.1], "optB88-vdW": [0.27, 0.27, 10.3, 10.8, 11.1], "RPBE": [0.25, 0.31, 9.8, 10.4, 10.8], "bonds_at_the_saddle": "Al–Cl 3.52 Å", "log10_prefactor": 13.1}, {"step": "Al(CH3)2Cl* → Al(CH3)Cl* + CH3*", "rev-vdW-DF2": [0.03, 0.27, 9.7, 10.2, 10.6], "r²SCAN+rVV10": [-0.17, 0.26, 9.8, 10.3, 10.6], "optB88-vdW": [0.18, 0.29, 9.5, 10.0, 10.4], "RPBE": [0.16, 0.32, 9.2, 9.8, 10.2], "bonds_at_the_saddle": "Al–C 2.88 Å", "log10_prefactor": 12.6}, {"step": "Al(CH3)2Cl* → Al(CH3)2Cl(g)", "rev-vdW-DF2": [1.16, 1.16, 5.7, 7.7, 9.0], "r²SCAN+rVV10": [1.28, 1.28, 4.4, 6.6, 8.1], "optB88-vdW": [1.21, 1.21, 5.1, 7.2, 8.6], "RPBE": [0.26, 0.26, 13.0, 13.1, 13.1], "log10_prefactor": 17.9}], "H2*": [{"step": "H2* → H2(g)", "rev-vdW-DF2": [0.04, 0.04, 11.8, 11.7, 11.6], "r²SCAN+rVV10": [0.04, 0.04, 11.8, 11.7, 11.6], "optB88-vdW": [0.05, 0.05, 11.6, 11.6, 11.5], "RPBE": [-0.01, 0.0, 12.3, 12.1, 11.9], "log10_prefactor": 12.0}, {"step": "H2* → 2 H*", "values": "as above"}], "Me-amd*": [{"step": "Me-amd* → CH3NC(CH3)NCH2* + H*", "rev-vdW-DF2": [0.25, 1.07, 2.5, 4.3, 5.5], "r²SCAN+rVV10": [0.05, 0.94, 4.0, 5.5, 6.5], "optB88-vdW": [0.39, 1.22, 1.0, 3.0, 4.4], "RPBE": [0.58, 1.4, -0.9, 1.4, 3.1], "bonds_at_the_saddle": "C–H 1.57 Å", "log10_prefactor": 13.7}], "CH3*": [{"step": "CH3* → CH2* + H*", "rev-vdW-DF2": [0.4, 0.87, 5.1, 6.5, 7.5], "r²SCAN+rVV10": [0.36, 0.89, 5.0, 6.4, 7.5], "optB88-vdW": [0.43, 0.92, 4.6, 6.1, 7.2], "RPBE": [0.53, 0.96, 4.2, 5.8, 6.9], "bonds_at_the_saddle": "C–H 1.88 Å", "log10_prefactor": 14.2}, {"step": "CH3* → CH3(g)", "rev-vdW-DF2": [1.69, 1.69, -0.5, 2.4, 4.4], "r²SCAN+rVV10": [1.69, 1.69, -0.6, 2.4, 4.4], "optB88-vdW": [1.59, 1.59, 0.5, 3.3, 5.2], "RPBE": [1.12, 1.12, 5.5, 7.4, 8.7], "log10_prefactor": 17.2}]}, "the_precursor_alone": {"about": "One dose and purge of the precursor on the clean face at 400 °C, in rev-vdW-DF2's simulation.", "gases_given_off_less_taken_up_per_nm2": {"CH3NC(CH3)NCH2(g)": 9600, "H2(g)": 7700, "Ni(Me-amd)2(g)": -6400, "HCN(g)": 3000, "CH3NCCH2(g)": 1500, "CH3CHNCH3(g)": 1500, "HMe-amd(g)": 300}, "left_on_each_nm2": {"CN*": 4.9, "Ni*": 1.7, "N*": 0.22}, "one_of_its_routes": "Ni(Me-amd)2(g) → Ni(s) + 2 CH3NC(CH3)NCH2(g) + H2(g)", "steps": [{"step": "Ni(Me-amd)2(g) → Ni(Me-amd)2*", "values": "as above"}, {"step": "Ni(Me-amd)2* → Ni(Me-amd)* + Me-amd*", "values": "as above"}, {"step": "Ni(Me-amd)* → Ni* + Me-amd*", "values": "as above"}, {"step": "Me-amd* → CH3NC(CH3)NCH2* + H*", "times": "2", "values": "as above"}, {"step": "CH3NC(CH3)NCH2* → CH3NC(CH3)NCH2(g)", "times": "2", "rev-vdW-DF2": [2.4, 2.4, -5.7, -1.4, 1.6], "r²SCAN+rVV10": [2.71, 2.71, -9.0, -4.2, -0.7], "optB88-vdW": [2.41, 2.41, -5.8, -1.5, 1.5], "RPBE": [0.96, 0.96, 9.6, 11.2, 12.4], "log10_prefactor": 19.7}, {"step": "2 H* → H2*", "note": "Its top is the highest of several saddles.", "rev-vdW-DF2": [0.57, 0.78, 5.4, 6.9, 7.9], "r²SCAN+rVV10": [0.86, 0.87, 4.4, 6.1, 7.3], "optB88-vdW": [0.44, 0.78, 5.5, 7.0, 8.0], "RPBE": [0.36, 0.74, 5.8, 7.3, 8.3], "bonds_at_the_saddle": "H–H 1.26 Å", "log10_prefactor": 13.8}, {"step": "H2* → H2(g)", "values": "as above"}, {"step": "Ni* → Ni(s)", "values": "as above"}]}, "by_thermodynamics": {"about": "Each reactant's most favourable overall reaction by itself or with the film, whatever its rate, among the calculated solids and this network's gases, by rev-vdW-DF2's free energy at 300 °C.", "Ni(Me-amd)2": {"reaction": "23/2 NiAl(s) + Ni(Me-amd)2(g) → 5/2 Ni5Al3(s) + 4 AlN(s) + 7/2 C(s) + 9/2 CH4(g)", "electronic energy, and free energy at 200, 300 and 400 °C with each gas at 1 bar, in eV": {"rev-vdW-DF2": [-12.3, -13.9, -14.15, -14.4], "r²SCAN+rVV10": [-12.71, -14.31, -14.57, -14.81], "optB88-vdW": [-13.36, -14.96, -15.22, -15.46], "RPBE": [-10.34, -11.93, -12.19, -12.44]}, "agreement": "The functionals agree on the sign at 300 °C, where they differ by up to 3.03 eV, or 22% of its mean size."}, "Al(CH3)2Cl": {"reaction": "4/3 NiAl(s) + Al(CH3)2Cl(g) → 2/3 Ni2Al3(s) + 1/3 AlCl3(s) + 1/2 C(s) + 3/2 CH4(g)", "electronic energy, and free energy at 200, 300 and 400 °C with each gas at 1 bar, in eV": {"rev-vdW-DF2": [-1.4, -1.21, -1.17, -1.13], "r²SCAN+rVV10": [-1.47, -1.28, -1.24, -1.2], "optB88-vdW": [-1.41, -1.22, -1.18, -1.15], "RPBE": [-0.9, -0.7, -0.67, -0.63]}, "agreement": "The functionals agree on the sign at 300 °C, where they differ by up to 0.57 eV, or 54% of its mean size."}, "H2": "none"}, "decomposition_in_the_gas": {"method": "Single points in Gaussian bases in our DFT code, on PBE0-D3(BJ) structures, for the single steps that a search with the learned potential OrbMol-v2 found likeliest. Saddles have transition-state theory's rates, and bonds that break without one a ceiling, from rejoining at every collision. The rates are for 10 Pa of the vapour in 100 Pa of N2, and are forward ones alone, so less is lost where the products rejoin. Surfaces, chains and routes of several steps aren't counted, and can be far faster. Against 5 measured rates of silanes' and aluminium alkyls' eliminations at high pressure, the rates were off by a mean factor of 18.1 in ωB97M-V, 19.8 in PBE0-D3(BJ) and 86.0 in r²SCAN-D4. As free-energy barriers, in ωB97M-V, 8 differences between them of over 0.2 eV (0.68 on average) were 29% off, and 100% had the right sign. So ωB97M-V missed our pass mark (tenfold, with differences under 50% off and 85% right in sign). No transition metal's rate was checked, nor the slowing at low pressure. These rates aren't in the simulation.", "Ni(Me-amd)2": {"fastest_at_400_°C": "Ni(Me-amd)2 → NiH(Me-amd) + CH3NC(CH3)NCH2", "doubts": ["Some of these results are doubtful; see the notes after them."], "log10 of a ceiling on the calculated channels' forward rate per second at 200, 300 and 400 °C": {"ωB97M-V": [-7.4, -2.3, 1.3], "PBE0-D3(BJ)": [-8.8, -3.4, 0.4], "r²SCAN-D4": [-7.5, -3.5, -0.3], "ωB97M(2)": [-10.5, -4.7, -1.8], "CCSD(T)": [-9.3, -5.1, -1.8]}, "notes_on_the_results": {"doubts": ["The fastest channel, Ni(Me-amd)2 → NiH(Me-amd) + CH3NC(CH3)NCH2, needs a change of spin, so its real rate may be lower by many powers of ten.", "ωB97M-V's energy of Ni(Me-amd)2 → NiH(Me-amd) + CH3NC(CH3)NCH2 is 43 kJ/mol below CCSD(T)'s 326 (both electronic), so the main value is unsure.", "The energy of Ni(Me-amd)2 → NiH(Me-amd) + CH3NC(CH3)NCH2 by ωB97M(2) lies 43 kJ/mol outside the other functionals' 283 to 305 (all electronic). Either side may be wrong."]}}, "Al(CH3)2Cl": {"fastest_at_400_°C": "Al(CH3)2Cl → Al(CH3)Cl + CH3", "doubts": ["Some of these results are doubtful; see the notes after them."], "log10 of a ceiling on the calculated channels' forward rate per second at 200, 300 and 400 °C": {"ωB97M-V": [-21.8, -14.8, -9.9], "PBE0-D3(BJ)": [-19.4, -12.7, -8.2], "r²SCAN-D4": [-18.0, -11.5, -7.2], "ωB97M(2)": [-21.3, -14.4, -9.6], "CCSD(T)": [-20.6, -13.8, -9.1]}, "notes_on_the_results": {"doubts": ["The splitting of Al2(CH3)4Cl2 isn't counted as decomposition. In ωB97M-V, 0.942% of the formula units in 10 Pa are single Al(CH3)2Cl at 100 °C, and 100% at 400 °C. The total lacks their reactions with each other, and the oligomers' own channels."]}}, "H2": {"fastest_at_400_°C": "H2 → 2 H", "log10 of a ceiling on the calculated channels' forward rate per second at 200, 300 and 400 °C": {"ωB97M-V": [-39.8, -31.6, -25.8], "PBE0-D3(BJ)": [-38.0, -30.1, -24.5], "r²SCAN-D4": [-39.4, -31.3, -25.6], "ωB97M(2)": [-39.8, -31.6, -25.8], "CCSD(T)": [-40.2, -31.9, -26.1]}}}}, "simulated_growth": {"about": "Simulated every 25 °C. Growth is the metal's atoms a nm² in the last cycle, and counts from 0.15. It's unlimited, as in chemical vapour deposition, if it's over 30 or if a dose of the precursor by itself still deposits over a quarter as much after 200 to 1,900 s of it, on the shared steps, which lack any traps or routes that this cycle's add. That deposit may then still be changing, by tenfold or more. What one reactant deposits otherwise is named at about that share, and etching is a net loss of the metal. Such rates assume an endless supply of gas. Self-limited growth needn't be saturated, since the cycle may clear the residues that stop a reactant by itself. A window is where growth is self-limited, the metal's share of the deposit is within 9 at.% of the film's, the precursor doesn't go on depositing with its residues, and no foreign solid is named. One is named only if it's favoured at the end of every dose (in unlimited growth, of the precursor's), among the elements and the incomplete set of compounds, nearly all binary, that were calculated. The face also has to hold over one atom a nm² of each of its foreign elements, even if only in whole ligands, so a solid may be favoured within a window too. Of several, the one that gains most for each of its atoms is named, though another may be more stable. Where the cycles swing, and no solid passes that test in all of them, one that passes it in over half of them is named. Wherever growth passed those tests as self-limited, up to five cycles were also run with the precursor's dose 100 times as long, and likewise with that of any co-reactant with Al or Zn. The precursor's part of a deposit is its metal, and that co-reactant's is all the rest. Unless that part was then under 4.5 atoms a nm², or under 7.5 times the usual growth, whole runs followed with the dose 10 and 100 times as long, and one that swings gives its mean. A rise from one length to the next is steep if each usual dose's length adds over 0.15 atoms a nm², and over a quarter of the usual growth. Growth doesn't count as self-limited where that part passes 45 atoms a nm² (80 for the precursor on a metal, with a co-reactant of Si or B, or with one of Al or Zn where the precursor alone deposits under 0.15) with or after a steep rise, even if it then levels off. Where the hundredfold dose gave under 45, but over 13.5 and over 22.5 times the usual growth, a dose 1,000 times as long was run too, which counts only if its own rise is steep. All those runs start from the clean face, which a longer dose can poison sooner, so a rise can be missed. The amounts are given up to 400 °C, and not for the further runs. All four functionals put every checked deposition from a halide, a carbonyl or RuO4 too far uphill, by about half of its enthalpy's mean size, so a lack of growth, or etching, may be false even where they agree.", "doubt": "Any metal from the precursor by itself grows at this compound face's rates, though it would soon cover the face, so such growth may be false. As the precursor lands, a ligand already lets go of much of its hold on the metal, so its binding includes that, and its first barriers aren't those of the whole molecule. Whether a search finds such a form is partly chance, and can make similar precursors' binding differ by over 2 eV. The precursor's carbon has no sink in the model's main runs, so any that stays shuts the face, and limits the growth by assumption. A lack of deposition by the precursor alone, or a window's upper end, is therefore no sign that it's stable. In the other limit, if its carbon can also become graphite with no barrier, which may be too easy, the precursor alone first goes on depositing at 75 °C in rev-vdW-DF2. Only bare C atoms and chains become graphite, so any other fragments can jam the face, and delay that by over 100 K. In rev-vdW-DF2 at 375 to 400 °C a dose converts or removes nearly all of the main solid in the one layer within reach, so with a deeper reach it might go on.", "rev-vdW-DF2": {"outcomes": {"50 °C": "self-limited growth, off the film's composition, with solid C favoured", "75 to 100 °C": "growth, off the film's composition, with solid C favoured; the deposit rises steeply with a longer dose of Ni(Me-amd)2, to several layers", "125 to 350 °C": "unlimited growth, off the film's composition, with solid C favoured", "375 °C": "unlimited growth, off the film's composition, with solid C favoured; a dose converts or removes nearly all of the main solid within reach, so the amounts may depend on that assumed depth", "400 to 425 °C": "unlimited growth, with solid C favoured; a dose converts or removes nearly all of the main solid within reach, so the amounts may depend on that assumed depth", "450 to 500 °C": "unlimited growth, with solid C favoured", "525 to 650 °C": "unlimited growth, off the film's composition, with solid C favoured"}, "°C": [100, 150, 200, 250, 300, 350, 400], "Ni in a cycle": [3.2, 26, 920, 4400, 8700, 7800, 6400], "Al in a cycle": [0, 0.31, 4.1, 42, 340, 1800, 6400], "Ni from the precursor alone, with no sink for its carbon": [0.73, 17, 800, 3800, 6700, 6100, 5500], "Ni from the precursor alone, if its residues can form solids, and its carbon graphite, with no barrier": [0.73, 17, 800, 3800, 6200, 3600, 3200], "atoms a nm² in a cycle with longer doses of Ni(Me-amd)2": {"50 °C, where a longer dose's amounts are still changing": {"times as long": [1, 10, 100], "Ni": [0.77, 1.9, 5.5]}, "75 °C": {"times as long": [1, 10, 100, 1000], "Ni": [1.5, 4.7, 41, 440]}, "100 °C, where a longer dose's amounts are still changing": {"times as long": [1, 10, 100], "Ni": [3.2, 20, 92]}}, "still_changing_in_the_last_cycle": "75 to 100 °C", "C left in broken ligands by its first dose": [5.2, 4.1, 4.9, 5.3, 5.4, 5.1, 4.9]}, "r²SCAN+rVV10": {"outcomes": {"50 °C": "no growth of NiAl, with solid AlN favoured", "75 °C": "no growth of NiAl, with solid C favoured", "100 °C": "self-limited growth, off the film's composition, with solid C favoured", "125 to 150 °C": "self-limited growth, off the film's composition, with solid AlN favoured", "175 °C": "self-limited growth, off the film's composition, with solid C favoured", "200 to 275 °C": "self-limited growth, with solid AlN favoured", "300 to 325 °C": "self-limited growth, off the film's composition, with solid C favoured", "350 °C": "self-limited growth, off the film's composition, with solid C favoured; a dose converts or removes nearly all of the main solid within reach, so the amounts may depend on that assumed depth", "375 to 400 °C": "unlimited growth, off the film's composition, with solid C favoured; a dose converts or removes nearly all of the main solid within reach, so the amounts may depend on that assumed depth; the co-reactant by itself, from the clean face, goes on depositing its own metal", "425 °C": "unlimited growth, off the film's composition, with solid AlN favoured; the co-reactant by itself, from the clean face, goes on depositing its own metal", "450 °C": "unlimited growth, off the film's composition, with solid C favoured; the co-reactant by itself, from the clean face, goes on depositing its own metal", "475 to 625 °C": "unlimited growth, off the film's composition, with solid C favoured", "650 °C": "unlimited growth, with solid C favoured"}, "°C": [100, 150, 200, 250, 300, 350, 400], "Ni in a cycle": [0.33, 0.56, 1.9, 4.7, 5.3, 6.0, 11], "Al in a cycle": [0, 0, 2.0, 4.8, 9.2, 13, 32], "Ni from the precursor alone, with no sink for its carbon": [0, 0, 0, 0.013, 0.14, 1.3, 9.9], "Ni from the precursor alone, if its residues can form solids, and its carbon graphite, with no barrier": [0, 0, 0, 0.013, 0.14, 1.3, 9.8], "atoms from Al(CH3)2Cl alone, in one dose after a long exposure of the clean face": [0, 0, 0.0064, 0.014, 0.09, 1.2, 9.1], "atoms a nm² in a cycle with longer doses of Ni(Me-amd)2": {"325 °C": {"times as long": [1, 10, 100], "Ni": [5.2, 9.8, 44], "Al": [10, 17, 46]}, "350 °C": {"times as long": [1, 10, 100], "Ni": [6.0, 18, 130], "Al": [13, 31, 95]}}, "atoms a nm² in a cycle with longer doses of Al(CH3)2Cl": {"325 °C": {"times as long": [1, 10, 100], "Ni": [5.2, 4.6, 4.5], "Al": [10, 15, 41]}, "350 °C": {"times as long": [1, 10, 100], "Ni": [6.0, 5.5, 5.5], "Al": [13, 22, 110]}}, "still_changing_in_the_last_cycle": "125 °C", "earlier_cycles_that_did_grow_where_the_last_doesn't,_if_ten_or_more": {"50 °C": 12, "75 °C": 12}, "where_the_layer_swings_from_cycle_to_cycle_so_that_the_last_ones'_mean_is_given": "300 °C", "C left in broken ligands by its first dose": [6.7, 6.8, 6.8, 6.7, 6.6, 6.5, 6.6], "at_75_°C_where_the_cycles_give_no_growth": {"left_on_each_nm2": {"Cl*": 8.5, "CN*": 6.6, "H*": 0.17}, "most_limiting_step": "CN* + H* → CNH*, in the dose and purge of H2. Its barrier on the bare face is 1.14 eV. Made ten times faster both ways, it raises the growth a few cycles later from 0.059 to 0.23, the most of 19 tried that pile up no residue. Over the last 20 of 200 more cycles the mean growth is 0.19 with that haste, and 0.059 without."}}, "optB88-vdW": {"outcomes": {"50 to 125 °C": "self-limited growth, off the film's composition, with solid C favoured", "150 to 650 °C": "unlimited growth, off the film's composition, with solid C favoured"}, "°C": [100, 150, 200, 250, 300, 350, 400], "Ni in a cycle": [2.4, 2.9, 25, 730, 5300, 23000, 58000], "Al in a cycle": [0, 0.37, 1.8, 14, 110, 590, 2200], "Ni from the precursor alone, with no sink for its carbon": [0.13, 0.77, 18, 690, 4900, 19000, 46000], "Ni from the precursor alone, if its residues can form solids, and its carbon graphite, with no barrier": [0.13, 0.77, 19, 690, 4700, 17000, 40000], "atoms a nm² in a cycle with longer doses of Ni(Me-amd)2": {"125 °C": {"times as long": [1, 10, 100], "Ni": [2.4, 5.9, 42], "Al": [0.17, 0.18, 0.18]}}, "still_changing_in_the_last_cycle": "150 to 175 °C", "C left in broken ligands by its first dose": [0.29, 3.3, 3.5, 3.4, 2.5, 2.0, 1.4]}, "RPBE": {"outcomes": {"50 to 100 °C": "self-limited growth, off the film's composition, with solid C favoured", "125 to 150 °C": "self-limited growth, off the film's composition", "175 °C": "self-limited growth, off the film's composition, with solid C favoured", "200 to 325 °C": "unlimited growth, off the film's composition, with solid C favoured", "350 to 450 °C": "unlimited growth, with solid C favoured", "475 °C": "unlimited growth, with solid AlN favoured", "500 °C": "unlimited growth, with solid C favoured", "525 to 650 °C": "unlimited growth"}, "°C": [100, 150, 200, 250, 300, 350, 400], "Ni in a cycle": [0.31, 0.58, 0.76, 2.9, 7.2, 3.9, 2.0], "Al in a cycle": [0, 0, 0, 0.049, 0.82, 4.1, 2.5], "Ni from the precursor alone, with no sink for its carbon": [0, 0.015, 0.42, 2.5, 7.1, 4.0, 2.0], "Ni from the precursor alone, if its residues can form solids, and its carbon graphite, with no barrier": [0, 0.015, 0.42, 2.5, 7.1, 4.0, 2.0], "atoms a nm² in a cycle with longer doses of Ni(Me-amd)2": {"175 °C": {"times as long": [1, 10, 100], "Ni": [0.65, 1.1, 5.0]}}, "where_the_layer_swings_from_cycle_to_cycle_so_that_the_last_ones'_mean_is_given": "350 to 450 °C", "C left in broken ligands by its first dose": [0, 0, 0, 0, 0, 0, 0]}, "rev-vdW-DF2, if every adsorbate crowds every other": {"50 to 75 °C": "no growth of NiAl, with solid C favoured", "100 °C": "self-limited growth, off the film's composition, with solid C favoured", "125 to 150 °C": "unlimited growth, off the film's composition, with solid C favoured", "175 to 200 °C": "growth, off the film's composition, with solid C favoured; the deposit rises steeply with a longer dose of Ni(Me-amd)2, to several layers", "225 to 525 °C": "unlimited growth, off the film's composition, with solid C favoured", "550 to 600 °C": "unlimited growth, with solid C favoured", "625 to 650 °C": "unlimited growth, off the film's composition, with solid C favoured"}, "rev-vdW-DF2, if a metal atom can join or leave the film with one halogen, as at a kink": {"50 °C": "self-limited growth, off the film's composition, with solid C favoured", "75 to 100 °C": "growth, off the film's composition, with solid C favoured; the deposit rises steeply with a longer dose of Ni(Me-amd)2, to several layers", "125 to 350 °C": "unlimited growth, off the film's composition, with solid C favoured", "375 °C": "unlimited growth, off the film's composition, with solid C favoured; a dose converts or removes nearly all of the main solid within reach, so the amounts may depend on that assumed depth", "400 to 425 °C": "unlimited growth, with solid C favoured; a dose converts or removes nearly all of the main solid within reach, so the amounts may depend on that assumed depth", "450 to 500 °C": "unlimited growth, with solid C favoured", "525 to 650 °C": "unlimited growth, off the film's composition, with solid C favoured"}}, "one_simulated_cycle": {"about": "Cycle 100 of rev-vdW-DF2's simulation at 75 °C, on each nm². Only the largest amounts are given.", "doses": [{"dose": "Ni(Me-amd)2", "gases_given_off_less_taken_up": {"Ni(Me-amd)2(g)": -1.5, "C2H2(g)": 0.9, "Al(Me-amd)Cl2(g)": 0.67, "HMe-amd(g)": 0.54, "Al(Me-amd)(CH3)2(g)": 0.45, "Al(CH3)Cl2(g)": 0.36, "H2(g)": 0.35}, "left_after_its_purge": {"Cl*": 3.7, "CN*": 2.5, "CH3N*": 1.7, "Me-amd*": 0.56, "CH3NC(CH3)NC*": 0.33, "NH*": 0.29}, "change_in_solids": {"Ni(s)": 1.5}}, {"dose": "Al(CH3)2Cl", "gases_given_off_less_taken_up": {"Al(CH3)3(g)": 1200, "Al(CH3)Cl2(g)": 1200, "[Al(CH3)2Cl]2(g)": -1000, "Al(CH3)2Cl(g)": -350, "H2(g)": 1.8, "Al(Me-amd)(CH3)2(g)": 0.72, "CH3CHNCH3(g)": 0.28}, "left_after_its_purge": {"CN*": 2.7, "Cl*": 2.6, "CH3N*": 1.5, "Al(CH3)Cl2*": 1.4, "C2H2*": 1.1, "NH*": 0.29}, "change_in_solids": {}}, {"dose": "H2", "gases_given_off_less_taken_up": {"H2(g)": -0.59, "CH2NH(g)": 0.22, "Al(CH3)2Cl(g)": 0.14, "HCN(g)": 0.095, "Al(Me-amd)Cl2(g)": 0.066, "Al(CH3)Cl2(g)": 0.061, "C2H6(g)": 0.021}, "left_after_its_purge": {"Cl*": 2.6, "CN*": 2.4, "CH3N*": 1.6, "Al(CH3)Cl2*": 1.1, "C2H2*": 1.0, "NH*": 0.29}, "change_in_solids": {}}], "atoms_still_piling_up_in_each_cycle": {"H": 0.013, "Cl": 0.0058, "N": 0.0052}}, "simulated_window_up_to_400_°C": {"rev-vdW-DF2": "none", "r²SCAN+rVV10": "none", "optB88-vdW": "none", "RPBE": "none", "agreement": "No functional has one.", "rev-vdW-DF2, if every adsorbate crowds every other": "none", "rev-vdW-DF2, if a metal atom can join or leave the film with one halogen, as at a kink": "none", "self-limited growth, without the window's other conditions": {"rev-vdW-DF2": "50 °C", "r²SCAN+rVV10": "100 to 350 °C", "optB88-vdW": "50 to 125 °C", "RPBE": "50 to 175 °C"}}}